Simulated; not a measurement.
{"formula": "EuCu2Ga3", "space_group": "P6/mmm", "property": "plasma frequency and Fermi velocity", "method": {"name": "r²SCAN", "program": "The DFT code and BoltzTraP2 26.3.1", "known_error": "In our tests on 28 metals, its plasma frequencies missed the measured ones by 13% in the median and were mostly too high, most of all in the magnets Fe and FeSn, at 1.7 and 2.6 times the measured."}, "notes": ["BoltzTraP2 interpolated the bands from 3825 irreducible k-points. The sums over the Fermi surface are at 300 K, without spin–orbit coupling. The plasma frequency is Drude's, unscreened. All electrons are taken to have one mean free path λ, which isn't calculated. Correlations that make electrons heavier are left out.", "These are the figures of the magnetic order that is given, and can change much with that order.", "The remaining notes are on the crystal's structure and ground state.", "r²SCAN puts Eu's filled 4f levels too high, which narrows the gap of a compound of divalent Eu or closes it, and its volume can be 5% too small. It also binds trivalent Eu too weakly, by about 0.6 eV for each Eu atom beyond its usual error, in our test against measurement.", "r²SCAN can choose the wrong magnetic order in a metal."], "values": {"plasma_frequency_eV": 4.36, "rms_fermi_velocity_1e5_m_per_s": 5.72, "resistivity_times_mean_free_path_1e-16_ohm_m2": 15.6, "lowest_plasma_frequency_eV": 4.09, "highest_plasma_frequency_eV": 4.48, "resistivity_times_mean_free_path_along_best_axis_1e-16_ohm_m2": 15.0, "resistivity_times_mean_free_path_along_worst_axis_1e-16_ohm_m2": 16.9}, "structure": {"cell": {"a": 5.37, "c": 4.061}, "sites": [["Eu", "1a", 0, 0, 0], ["Cu", "2c", "1/3", "2/3", 0], ["Ga", "3g", 0.5, 0, 0.5]], "relaxed_in": "r²SCAN", "starting_structure": "a calculated one from the Open Quantum Materials Database"}, "ground_state": {"method": "r²SCAN", "program": "dft", "energy_above_hull_meV_per_atom": 20, "magnetic_order": "antiferromagnetic"}, "notes_on_the_results": {"notes": ["The plasma frequency is 4.48 eV in the ab plane and 4.09 along c, with a root mean square of 4.36. On their own k-mesh, these sums have 0.38 states per eV and atom at the Fermi level.", "The resistivity times λ is 15.0 × 10⁻¹⁶ Ω m² in the ab plane and 16.9 along c, with a harmonic mean of 15.6."]}, "run_times": {"this_property": ["r²SCAN single point with band energies, 21 runs (12 atoms, 486 k-points, spin-polarised): from 19 s (bands at 95 k-points) to 71 s (bands at 320 k-points) on 16 vCPUs (Intel Xeon), summing to 15 min.", "BoltzTraP2, band interpolation and Boltzmann transport, 5 runs (12 atoms): from 34 s (28 bands, 549 irreducible k-points) to 65 s (28 bands, 1,368 irreducible k-points) on 4 vCPUs (AMD EPYC), summing to 3.7 min.", "BoltzTraP2, band interpolation and Boltzmann transport (12 atoms, 28 bands, 3,825 irreducible k-points): 1.9 min on 32 vCPUs (Intel Xeon).", "Together these used 5.3 vCPU-hours."]}}